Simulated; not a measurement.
{"formula": "Mg2Si2As3P", "space_group": "C2", "property": "Raman spectrum", "method": {"name": "harmonic modes at Γ, from force constants, Born charges and Raman tensors by perturbation theory in r²SCAN, with Placzek's formula for a powder's areas at 532 nm and 300 K, off resonance", "program": "The DFT code, with our own scripts for the modes, their symmetries and their areas", "known_error": "In our tests on 40 insulators, half of 110 measured Raman lines were met within 1.4%, and nine in ten within 7%; the line of largest area was the one that is measured strongest in 8 of 10 crystals (whose spectra we took from memory), and no efficiency was set against a measured one."}, "notes": ["Strongest means of largest area. Widths aren't calculated, and a narrow line may stand taller.", "Only a few kinds of bond are examined in naming a mode's motion, so it may also stretch others.", "The remaining notes are on the crystal's structure and ground state.", "The gap in r²SCAN is typically 20 to 30% too narrow, by our tests."], "caution": "Some of these results are doubtful; see the notes after them.", "structure": {"cell": {"a": 12.021, "b": 5.885, "c": 5.848, "beta": 118.53}, "sites": [["Mg", "4c", 0.1212, 0, 0.8647], ["Si", "4c", 0.123, 0.4879, 0.3784], ["As", "2a", 0, 0.7034, 0], ["As", "4c", 0.2501, 0.7409, 0.7149], ["P", "2b", 0, 0.2853, 0.5]], "relaxed_in": "r²SCAN", "starting_structure": "a calculated one from the Open Quantum Materials Database"}, "values": {"lines_allowed_by_symmetry": 21, "strongest_line_cm-1": 150, "strongest_line_percent_of_area": 19, "strongest_line_efficiency_1e-9_per_cm_per_sr": 370, "total_efficiency_1e-9_per_cm_per_sr": 2000, "lines": [{"frequency_cm-1": 93, "symmetry": "A", "area_percent_of_strongest": 28, "kinetic_energy_and_motion": "As 72%, Mg 19%"}, {"frequency_cm-1": 94, "symmetry": "B", "area_percent_of_strongest": 11, "kinetic_energy_and_motion": "As 64%, Mg 22%"}, {"frequency_cm-1": 134, "symmetry": "B", "area_percent_of_strongest": 13, "kinetic_energy_and_motion": "As 55%, Mg 26%"}, {"frequency_cm-1": 140, "symmetry": "A", "area_percent_of_strongest": 56, "kinetic_energy_and_motion": "As 67%, Mg 21%"}, {"frequency_cm-1": 150, "symmetry": "A", "area_percent_of_strongest": 100, "kinetic_energy_and_motion": "As 56%, Mg 25%"}, {"frequency_cm-1": 158, "symmetry": "B", "area_percent_of_strongest": 59, "kinetic_energy_and_motion": "As 60%, Si 22%"}, {"frequency_cm-1": 200, "symmetry": "B", "area_percent_of_strongest": 9, "kinetic_energy_and_motion": "As 54%, P 29%, Mg 17%"}, {"frequency_cm-1": 224, "symmetry": "A", "area_percent_of_strongest": 18, "kinetic_energy_and_motion": "As 60%, P 20%, Mg 17%"}, {"frequency_cm-1": 256, "symmetry": "B", "area_percent_of_strongest": 20, "kinetic_energy_and_motion": "As 54%, P 25%, Si 15%"}, {"frequency_cm-1": 268, "symmetry": "B", "area_percent_of_strongest": 15, "kinetic_energy_and_motion": "Mg 65%, As 32%"}, {"frequency_cm-1": 280, "symmetry": "A", "area_percent_of_strongest": 26, "kinetic_energy_and_motion": "Mg 73%, As 25%"}, {"frequency_cm-1": 285, "symmetry": "B", "area_percent_of_strongest": 11, "kinetic_energy_and_motion": "Mg 80%"}, {"frequency_cm-1": 291, "symmetry": "A", "area_percent_of_strongest": 18, "kinetic_energy_and_motion": "Mg 80%, As 19%"}, {"frequency_cm-1": 322, "symmetry": "A", "area_percent_of_strongest": 56, "kinetic_energy_and_motion": "Mg 46%, P 25%, Si 20%"}, {"frequency_cm-1": 323, "symmetry": "B", "area_percent_of_strongest": 12, "kinetic_energy_and_motion": "Mg 51%, P 44%"}, {"frequency_cm-1": 370, "symmetry": "B", "area_percent_of_strongest": 24, "kinetic_energy_and_motion": "Si 73%, As 24%; stretches Si–As"}, {"frequency_cm-1": 382, "symmetry": "A", "area_percent_of_strongest": 8, "kinetic_energy_and_motion": "Si 81%, As 17%; stretches Si–As"}, {"frequency_cm-1": 392, "symmetry": "B", "area_percent_of_strongest": 7, "kinetic_energy_and_motion": "Si 83%; stretches Si–As"}, {"frequency_cm-1": 393, "symmetry": "A", "area_percent_of_strongest": 12, "kinetic_energy_and_motion": "Si 88%; stretches Si–As"}, {"frequency_cm-1": 438, "symmetry": "A", "area_percent_of_strongest": 15, "kinetic_energy_and_motion": "Si 63%, P 34%; stretches Si–P"}, {"frequency_cm-1": 452, "symmetry": "B", "area_percent_of_strongest": 5, "kinetic_energy_and_motion": "Si 49%, P 49%; stretches Si–P"}], "optical_modes_by_where_symmetry_allows_them": {"Raman and infrared": "10A + 11B"}, "mean_electronic_permittivity": 8.46}, "ground_state": {"method": "r²SCAN", "program": "dft", "energy_above_hull_meV_per_atom": 2, "magnetic_order": "none"}, "notes_on_the_results": {"notes": ["In the vibration at 150 cm⁻¹, with the largest move of an atom taken as 0.1 Å, the first-order changes of length include 0.00 to +0.02 Å for Si–As (2.35 to 2.36 Å long) and −0.04 Å for Mg–P (2.55 Å long).", "For the three strongest lines, the sites with at least 15% of the kinetic energy are: As2 (55%) and Mg (25%) in the A line at 150 cm⁻¹; As1 (43%), Si (22%) and As2 (17%) in the B line at 158 cm⁻¹; Mg (46%), P (25%) and Si (20%) in the A line at 322 cm⁻¹. An element's sites are numbered in the structure's order.", "With a least direct gap of only 1.53 eV in r²SCAN, the Raman strengths are rough, and in our test a gap of 1.2 eV gave ZnO the wrong strongest line. They grow fast as a gap narrows, so any error in the gap shows in them, and a laser of 2.33 eV that is near the real gap, or above it, gives other strengths, by resonance.", "Polar modes are given at their transverse frequencies, with only the Raman area that is scattered within about 15 cm⁻¹ of those. Their longitudinal and oblique waves scatter at other frequencies, up to 475 cm⁻¹, and are left out of the lines, the total and the shares.", "A separate calculation of its harmonic spectrum, by frozen waves, found no imaginary mode at its own wavevectors."]}, "run_times": {"this_property": ["r²SCAN DFPT Γ-point phonons, permittivity and Born charges with their ground state (8 atoms, 75 k-points, further k-points of its own for the field's response): 75 s on 4 vCPUs (Intel Xeon 6975P-C).", "r²SCAN DFPT Raman tensors and χ⁽²⁾ with their ground state (8 atoms, 4×4×4 k-mesh, 7×7×7 k-mesh for the density and further k-points of its own for the field's response): 3.0 min on 16 vCPUs (AMD EPYC).", "Together these used 54 vCPU-minutes."]}}